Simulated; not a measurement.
{"formula": "Ba3CaGe2O6", "space_group": "P-3m1", "property": "electronic permittivity and Born charges", "method": {"name": "HSE06 perturbation theory, with the ions held, on the structure from r²SCAN", "program": "dft", "known_error": "In our tests of HSE06 on 19 crystals without moments, the electronic permittivity was typically 2% from the measured one, and at worst 35% too low."}, "notes": ["The indices and the reflectance, at normal incidence, hold well below the gap and above the vibrations, and the polarisability is by Clausius and Mossotti's relation. A single permittivity is a mean over directions, and the single index and the reflectance follow from the mean electronic permittivity. The principal indices are listed lowest first, and the birefringence is their spread.", "Tensors have x along a and y in the plane of a and b, and a Born tensor is that of the atom at its site's listed position, with a row for each direction of the field. An element's sites are numbered in the structure's order.", "The structure's stability wasn't tested in HSE06.", "The remaining notes are on the crystal's structure and ground state.", "The gap in r²SCAN is typically 20 to 30% too narrow, by our tests."], "values": {"electronic_permittivity": 4.03, "refractive_index": 2.01, "principal_refractive_indices": [2.004, 2.011, 2.011], "birefringence": 0.007, "reflectance_below_the_gap": 0.112, "electronic_polarisability_Å3_per_formula_unit": 25.6, "electronic_permittivity_tensor": [[4.04, 0, 0], [0, 4.04, 0], [0, 0, 4.01]], "born_charges_e": [{"site": "Ba1", "mean": 2.88, "tensor": [[2.85, 0, 0], [0, 2.85, 0], [0, 0, 2.94]]}, {"site": "Ba2", "mean": 2.55, "tensor": [[2.54, 0, 0], [0, 2.54, 0], [0, 0, 2.57]]}, {"site": "Ca", "mean": 2.79, "tensor": [[2.81, 0, 0], [0, 2.81, 0], [0, 0, 2.75]]}, {"site": "Ge", "mean": 1.68, "tensor": [[1.53, 0, 0], [0, 1.53, 0], [0, 0, 1.99]]}, {"site": "O", "mean": -2.35, "tensor": [[-2.59, 0.51, -0.73], [0.51, -2.0, 0.42], [-0.34, 0.2, -2.47]]}]}, "structure": {"cell": {"a": 5.935, "c": 6.988}, "sites": [["Ba", "1a", 0, 0, 0], ["Ba", "2d", "1/3", "2/3", 0.357], ["Ca", "1b", 0, 0, 0.5], ["Ge", "2d", "1/3", "2/3", 0.8306], ["O", "6i", 0.1782, 0.8218, 0.6976]], "relaxed_in": "r²SCAN", "starting_structure": "a guess, made by putting other elements into another crystal's structure, and relaxing or resizing it with learned potentials"}, "ground_state": {"method": "r²SCAN", "program": "dft", "energy_above_hull_meV_per_atom": 0, "magnetic_order": "none"}, "run_times": {"this_property": ["HSE06 single point (12 atoms, 18 k-points): 10 s on 16 vCPUs (AMD EPYC).", "HSE06 DFPT permittivity and Born charges with their ground state (12 atoms, 18 k-points, further k-points of its own for the field's response): 36 s on 16 vCPUs (AMD EPYC).", "Together these used 12 vCPU-minutes."]}}